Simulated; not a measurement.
{"formula": "CoIr5Al4", "space_group": "P4/mmm", "property": "relaxed structure and formation energy", "method": {"name": "r²SCAN", "program": "our DFT code", "known_error": "On magnetic metals in our tests, it missed measured formation enthalpies by 0.08 eV per atom and volumes by 2% on average. Its competing phases and elements may have used any of our builds. Put on one zero, their energies agreed within 0.13 meV per atom in nine of ten, but about one magnetic run in fifty ended in another state."}, "notes": ["A learned potential took the relaxation's first steps, and DFT finished it. No distortion of lower symmetry was looked for, except any that an order of spins or orbitals brings, so the crystal may be unstable against one.", "The values with spin–orbit coupling rest on a further run, with no atom moved and the spins started along c. All the others leave it out. In our tests on six compounds, our DFT code and VASP differed by 0.01 eV per atom on average in the coupling's effect on the formation energy.", "The hull is built from a list of measured and predicted phases of these elements, in the same method. Most of those were relaxed by a learned potential and then loosely by DFT, which in a few left the potential's cell as it was.", "In our tests the cohesive energies of 22 transition metals missed by 0.4 eV per atom on average, and a compound carries its elements' errors in proportion.", "The states at the Fermi level are averaged over about 0.1 eV.", "A label such as Ir1 counts that element's sites, in the structure's order.", "The formation energy is relative to ferromagnetic fcc Co (lower in r²SCAN than its usual form), fcc Ir and fcc Al.", "Our list of phases has no other structure of this formula, so none was compared.", "r²SCAN puts the magnetic metals Cr, Fe and Co too low in energy beside many of their compounds, so one that has been made can seem unstable, most of all where that element is among its competing phases. In our tests, the formation energies of CoSb, Co₂P, Zr₂Co, HfCo₂, FeGe, FeSi and Cr₃Si lay about 0.1 to 0.2 eV per atom above measured ones, but those of Pt's alloys with Cr or Fe (CrPt₃, FePt, FePt₃ and Fe₃Pt) lay about as far below.", "r²SCAN can give a metal moments that are too large, or that the real one lacks, and can choose the wrong order."], "caution": "Some of these results are doubtful; see the notes after them.", "structure": {"cell": {"a": 2.991, "c": 14.912}, "sites": [["Co", "1a", 0, 0, 0], ["Ir", "1d", 0.5, 0.5, 0.5], ["Ir", "2h", 0.5, 0.5, 0.1011], ["Ir", "2h", 0.5, 0.5, 0.3005], ["Al", "2g", 0, 0, 0.196], ["Al", "2g", 0, 0, 0.3989]], "relaxed_in": "r²SCAN", "before_relaxation": {"source": "a calculated one from the Alexandria database", "space_group": "P4/mmm", "cell": {"a": 2.991, "c": 15.232}, "sites": [["Co", "1a", 0, 0, 0], ["Ir", "1d", 0.5, 0.5, 0.5], ["Ir", "2h", 0.5, 0.5, 0.1032], ["Ir", "2h", 0.5, 0.5, 0.3016], ["Al", "2g", 0, 0, 0.1977], ["Al", "2g", 0, 0, 0.3996]]}}, "values": {"formation_energy_eV_per_atom": -0.806, "energy_above_hull_meV_per_atom": 24, "cohesive_energy_eV_per_atom": 6.28, "band_gap_eV": 0.0, "states_at_fermi_level_per_eV_per_atom": 0.25, "unenhanced_sommerfeld_coefficient_mJ_per_K2_per_mol_of_atoms": 0.6, "density_g_per_cm3": 14.04, "volume_Å3_per_atom": 13.34, "magnetic_order": "antiferromagnetic", "kind_of_order_is_decided_in_this_method": false, "net_moment_μB_per_formula_unit": 0.0, "formation_energy_with_spin_orbit_eV_per_atom": -0.781, "band_gap_with_spin_orbit_eV": 0.0, "states_at_fermi_level_with_spin_orbit_per_eV_per_atom": 0.26, "dimensions_of_bonding": 3, "is_polar": false, "nearest_neighbours_Å": {"Ir–Al": 2.54, "Co–Ir": 2.6}, "neighbours": {"Co": "8 Ir at 2.60 Å, 2 Al at 2.92 Å and 4 Co at 2.99 Å", "Ir1": "8 Al at 2.60 Å and 6 Ir (2 at 2.97 and 4 at 2.99 Å)", "Ir2": "4 Al at 2.54 Å, 4 Co at 2.60 Å and 6 Ir (1 at 2.97, 4 at 2.99 and 1 at 3.02 Å)", "Ir3": "8 Al (4 at 2.57 and 4 at 2.63 Å) and 6 Ir (2 at 2.97 and 4 at 2.99 Å)", "Al1": "8 Ir (4 at 2.54 and 4 at 2.63 Å), 1 Co at 2.92 Å and 5 Al (4 at 2.99 and 1 at 3.03 Å)", "Al2": "8 Ir (4 at 2.57 and 4 at 2.60 Å) and 6 Al (4 at 2.99, 1 at 3.01 and 1 at 3.03 Å)"}, "lowest_mixture_of_other_formulas": [{"formula": "IrAl", "space_group": "Pm-3m", "share_of_atoms": 0.8, "formation_energy_eV_per_atom": -1.037, "structure_is_from": "the Materials Project"}, {"formula": "Co", "share_of_atoms": 0.1}, {"formula": "Ir", "share_of_atoms": 0.1}], "energy_above_that_mixture_meV_per_atom": 24}, "notes_on_the_results": {"notes": ["The magnetic order is undecided, since the lowest states are too close to rank with confidence.", "Its electrons could fill whole bands, but these overlap the next by at least 1.10 eV."]}, "run_times": {"relaxation_and_ground_state": ["The learned potential PET-OMat, first guess at the structure, which DFT may not use (10 atoms): 13 s on 4 vCPUs (AMD EPYC).", "Our DFT code, r²SCAN single point (10 atoms, 64 k-points, spin-polarised): 3.2 min on 4 vCPUs (Intel Xeon).", "Our DFT code, r²SCAN single point (20 atoms, 144 k-points, spin-polarised, light settings): 23 s on 16 vCPUs (AMD EPYC).", "Our DFT code, r²SCAN relaxation, 2 runs (spin-polarised): 13 s (10 atoms, 324 k-points, 6 steps) and 39 s (20 atoms, 338 k-points, 4 steps) on 16 vCPUs.", "Our DFT code, r²SCAN single point, 5 runs (10 atoms): from 12 s (288 k-points, light settings) to 51 s (676 k-points, spin-polarised) on 4 vCPUs (Intel Xeon), summing to 2.3 min.", "Our DFT code, r²SCAN single point, 7 runs (spin-polarised): from 12 s to 39 s (both of those: 20 atoms, 144 k-points, light settings) on 16 vCPUs, summing to 3.2 min.", "Our DFT code, r²SCAN single point with band energies (20 atoms, 338 k-points, bands at 126 k-points, spin-polarised): 29 s on 16 vCPUs (AMD EPYC).", "Our DFT code, r²SCAN single point with density of states (20 atoms, 98 k-points, 784-point k-mesh for the density of states, spin-polarised): 16 s on 16 vCPUs (AMD EPYC).", "Our DFT code, r²SCAN+SOC single point with density of states (20 atoms, 98 k-points, 784-point k-mesh for the density of states): 70 s on 16 vCPUs (AMD EPYC).", "Together these used 2.1 vCPU-hours."]}}